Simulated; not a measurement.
{"formula": "CsCrP2Se6S", "space_group": "C2", "property": "orbital make-up of the electronic states", "method": {"name": "r²SCAN+rVV10, with Löwdin's projections of the states", "program": "our DFT code", "known_error": "In our tests on 61 crystals, our DFT code and VASP agreed within 0.05 eV on a centre and 1 point on a share nine times in ten, but another choice of orbitals often changes a share by 10 to 60% of itself, and typically moves a centre by 0.1 eV, or by 0.3 for an early metal's d and 0.7 for a metal's p."}, "notes": ["Our DFT code projects the states on free atoms' orbitals, made orthogonal by Löwdin's method, and our own script averages over energy, so counts and shares are approximate.", "A shell's centre is the mean energy of the middle 80% of its filled states, over all its element's atoms, and its marks are the means around their 10% and 90% points. Its count includes its share of the bonds, so a formally empty shell has one too.", "Energies are from the valence-band top, and states are counted down to −17 eV. A shell may have gaps between its marks, so its centre is a mean and needn't be a level. Weight in a distant band can pull a mark far out, and the centre too.", "The shares of the highest filled and the lowest empty state are means over any states that are degenerate with them. Those within 0.3 eV can differ, since a flatter band nearby can outweigh that state.", "The rest of the states lies in shells that aren't named, such as most elements' outer s, or in no orbital, as between the atoms. Most metals' empty p shells aren't projected on, so their neighbours' counts and shares take in part of that weight.", "The empty d shell of Cs isn't projected on, so the other atoms' shares take in part of that weight.", "These states are calculated without spin–orbit coupling, which would split Cs 5p and Se 4p.", "The remaining notes are on the crystal's structure and ground state.", "Without a U, the gap in r²SCAN+rVV10 of a compound with moments on an open d shell can be several times too narrow.", "r²SCAN+rVV10 can choose the wrong magnetic order, or give one to a crystal that really has none."], "structure": {"cell": {"a": 8.962, "b": 10.135, "c": 6.791, "beta": 98.37}, "sites": [["Cs", "2a", 0, 0, 0], ["Cr", "2b", 0, 0.5689, 0.5], ["P", "4c", 0.1958, 0.2203, 0.5734], ["Se", "4c", 0.1394, 0.3965, 0.7304], ["Se", "4c", 0.1589, 0.5917, 0.223], ["Se", "4c", 0.1836, 0.7389, 0.6823], ["S", "2b", 0, 0.0968, 0.5]], "relaxed_in": "r²SCAN+rVV10", "starting_structure": "a calculated one from the Open Quantum Materials Database"}, "values": {"filled_shells": {"Cs 5p": {"electrons_per_atom": 6.0, "centre_eV": -7.82, "lower_mark_eV": -8.0, "upper_mark_eV": -7.5}, "Cr 3d": {"electrons_per_atom": 4.7, "centre_eV": -1.77, "lower_mark_eV": -4.1, "upper_mark_eV": -0.4}, "P 3p": {"electrons_per_atom": 2.9, "centre_eV": null, "lower_mark_eV": null, "upper_mark_eV": -3.4}, "Se 4p": {"electrons_per_atom": 4.5, "centre_eV": -2.27, "lower_mark_eV": -5.7, "upper_mark_eV": -0.5}, "S 3p": {"electrons_per_atom": 4.4, "centre_eV": -3.61, "lower_mark_eV": -8.0, "upper_mark_eV": -1.0}}, "shares_within_0.3_eV_of_the_valence_band_top_percent": {"Se 4p": 75, "Cr 3d": 18, "S 3p": 3, "P 3p": 1, "the rest": 3}, "shares_within_0.3_eV_of_the_conduction_band_bottom_percent": {"Se 4p": 38, "Cr 3d": 37, "P 3p": 5, "S 3p": 3, "the rest": 17}, "shares_of_the_highest_filled_state_percent": {"Se 4p": 77, "Cr 3d": 18, "S 3p": 2, "the rest": 3}, "shares_of_the_lowest_empty_state_percent": {"Se 4p": 34, "Cr 3d": 22, "S 3p": 8, "P 3p": 2, "the rest": 34}}, "ground_state": {"method": "r²SCAN+rVV10", "program": "our DFT code", "energy_above_hull_meV_per_atom": 4, "magnetic_order": "antiferromagnetic"}, "notes_on_the_results": {"notes": ["Part of P 3p lies far down, among the s bands, which pull its lower mark down to −13.2 eV, and can pull its centre too, which comes out at −6.95 eV, so neither is given as a value.", "The highest energy at which Cs 5p holds most of the states is −7.62 eV, and the next band begins 1.55 eV above that."]}, "run_times": {"this_property": ["Our DFT code, r²SCAN+rVV10 single point with density of states (22 atoms, 36 k-points, 378-point k-mesh for the density of states, spin-polarised): 5.2 min on 16 vCPUs (AMD EPYC)."]}}